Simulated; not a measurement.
{"property": "XPS core-level shifts at a defect", "host": "hafnon, HfSiO₄", "formula": "HfSiO4", "space_group": "I4_1/amd", "defect": "a vacancy of Hf next to an interstitial H", "symbol": "v_Hf–H_i(-3)", "charge": -3, "series": ["Core-level shifts of the host's atoms around an interstitial guest next to a vacancy of Hf in hafnon, HfSiO₄"], "method": "Every value is calculated by DFT, and not measured, in the plane-wave PAW program VASP 6.6.1. The cell has 180 sites, on a lattice from r²SCAN in our DFT code, with one mean-value k-point, a cutoff of 410 eV and the PAW files H, Hf_sv_GW, O and Si_GW. The start is the lowest state of this charge in an earlier search of many sites, shapes and spins, in r²SCAN and HSE06. Its relaxation is in the meta-GGA r²SCAN, as a closed shell. That state's bonds, charges and core levels are used to choose at most three atoms, within 5.5 Å of the defect. On that structure, r²SCAN, the screened hybrid HSE06 and the GGA PBEsol give each one's binding energy as the difference of two total energies (ΔSCF), without and with a whole core hole. Its electron leaves the cell, the valence electrons relax, and the atoms and the other core electrons are held. The hole has no spin, and there is no spin–orbit coupling. Such an energy holds a constant of the PAW file, so only its shift is given, from a reference in the same supercell. Our own code aligns each cell with the perfect one by its far atoms' core levels, and takes out the potential of a charged defect's images, as Kumagai and Oba's point charges (Phys. Rev. B 89, 195205) in the crystal's calculated static permittivity. Bader charges are from critic2, with the smooth valence density summed in the whole density's basins, so they can differ from all-electron ones. The warm-ups start from neutral atoms' density, which in a charged cell draws a harmless warning from VASP's mixer (BRMIX).", "definitions": "A positive shift is to a higher binding energy. It's that between two peaks of one sample, with one Fermi level, in the limit of few defects. A defect that moves the Fermi level also moves all the peaks together, which isn't counted. A charged defect's own potential is counted, with no screening by free carriers or by a nearby defect of the other sign. The initial-state part is from the Kohn–Sham core level in the ground state, and the screening part is the rest, which is negative where the electrons screen the hole better than at the reference. The final state is the one that an SCF with a closed shell reached, and there are no satellites, widths or intensities. Few atoms lie beside a dilute defect, so a shift doesn't show that its peak could be seen. A small v is a vacancy.", "lab_check": "This method missed its lab check, whose mark was a mean miss of 25%. On 36 shifts of a host's atom with one or two known bonds changed, r²SCAN's mean miss was 0.63 eV, or 56% of the measured shifts' mean size (59% in HSE06 and 52% in PBEsol). Of the 34 that were measured at 0.3 eV or more, it gave 33 the right sign and 1 almost no shift, but it gave the smaller shift of Si–H in silicon the wrong sign. All are lines of O, C, Si, Ge or As, so no metal's line was checked, and none was measured at a lone defect in a bulk crystal. They are of the same bond at a surface, at an interface or in a film, where its strain, screening and charge differ. Our shift was too large in 13 of the 14 where our defect was charged (mostly O–H), and too small in 15 of the 22 where it was neutral. On 6 shifts between two forms of a guest, mostly in heavily doped or implanted samples, r²SCAN's mean miss was 2.55 eV (89%), with every sign right. Most of that miss is from two shifts in SiO₂ between forms of opposite charge, which it made about 2.5 times too large.", "known_error": "In our tests in r²SCAN, a cell about twice as large moved 35 shifts at 16 charged defects by a mean 0.02 eV (1.5% of their mean size) and at most 0.08, and 12 shifts at 6 neutral ones by a mean 0.04 eV (6%) and at most 0.15, at a deep defect in silicon. A cutoff of 600 eV with harder PAW files for the light elements moved 20 shifts by a mean 0.01 eV (0.7%). Like atoms' core levels in the perfect cells differ by up to 0.04 eV, and mostly by under 0.01, so a shift of under 0.1 eV means little. Searching 61 defects again, with three times the random moves, found a lower state at 7 of their 183 stable charges (4%).", "notes": ["H has no core level.", "In our tests on a few gas molecules, the frozen core of this PAW file for Si made Si 2p shifts about 10% larger than all-electron ΔSCF's in PySCF with bonds to F or Cl, and about 20% with bonds to O."], "lines": [{"line": "O 1s", "atom": "O2", "which": "an O that is bonded to H, and is on or near a site of its own, 1.0 Å from the nearest part of the defect", "neighbours_in_r²SCAN": "1 H at 0.98 Å, 1 Si at 1.64 Å and 1 Hf at 2.25 Å", "Bader_charge_in_r²SCAN_e": -1.49, "against": "the line of O in the perfect crystal", "shift_eV": {"r²SCAN": 0.93, "HSE06": 0.92, "PBEsol": 0.83}, "agreement_between_methods": "The three methods agree on the sign. They span 0.10 eV, or 11% of their mean size.", "parts_in_r²SCAN_eV": {"initial_state": 0.27, "screening": 0.66}, "alignment_and_images_included_in_r²SCAN_eV": -0.94, "reference_sites_in_r²SCAN": [{"neighbours": "1 Si at 1.62 Å and 2 Hf at 2.12 to 2.26 Å", "Bader_charge_e": -1.48}]}, {"line": "O 1s", "atom": "O5", "which": "of the O at and around the defect, the one with the largest initial-state shift, which is on or near a site of its own, 2.2 Å from the nearest part of the defect", "neighbours_in_r²SCAN": "1 Si at 1.59 Å and 1 Hf at 2.06 Å", "Bader_charge_in_r²SCAN_e": -1.45, "against": "the line of O in the perfect crystal", "shift_eV": {"r²SCAN": -2.17, "HSE06": -2.19, "PBEsol": -2.09}, "agreement_between_methods": "The three methods agree on the sign. They span 0.10 eV, or 5% of their mean size.", "parts_in_r²SCAN_eV": {"initial_state": -2.19, "screening": 0.02}, "alignment_and_images_included_in_r²SCAN_eV": -0.92, "reference_sites_in_r²SCAN": [{"neighbours": "1 Si at 1.62 Å and 2 Hf at 2.12 to 2.26 Å", "Bader_charge_e": -1.48}]}, {"line": "Si 2p", "atom": "Si11", "which": "of the Si at and around the defect, the one with the largest initial-state shift, which is on or near a site of its own, 2.8 Å from the nearest part of the defect", "neighbours_in_r²SCAN": "4 O at 1.58 to 1.66 Å", "Bader_charge_in_r²SCAN_e": 3.19, "against": "the line of Si in the perfect crystal", "shift_eV": {"r²SCAN": -1.37, "HSE06": -1.4, "PBEsol": -1.32}, "agreement_between_methods": "The three methods agree on the sign. They span 0.08 eV, or 6% of their mean size.", "parts_in_r²SCAN_eV": {"initial_state": -1.38, "screening": 0.01}, "alignment_and_images_included_in_r²SCAN_eV": -0.92, "reference_sites_in_r²SCAN": [{"neighbours": "4 O at 1.62 Å", "Bader_charge_e": 3.19}]}], "structure_in_r²SCAN": {"shape": "One H lies between the sites, with 1 O at 0.98 Å. An 8-fold site of Hf is empty, 1.27 Å from the H.", "largest_force_eV_per_Å": 0.03, "triplet_above_the_closed_shell_at_this_structure_and_k_point_eV": 5.78, "nearest_and_most_shifted_atoms": {"columns": "atom, x, y and z (Å from the defect's middle), Bader charge (e), and initial-state shift (eV; Hf 4f, O 1s and Si 2p) from its own site in the perfect crystal, or for one of the defect's own atoms from its reference", "rows": ["H1 -0.576 -0.117 0.244 +0.73 –", "O2 -1.529 0.082 0.163 -1.49 +0.27", "O3 0.533 -2.035 -0.607 -1.46 -2.08", "O4 0.550 2.283 -0.614 -1.45 -2.15", "O5 2.746 0.115 0.133 -1.45 -2.19", "O6 0.491 -1.188 1.859 -1.48 -1.77", "Si7 -2.729 0.108 1.284 +3.19 -0.40", "O8 -0.770 0.116 -2.351 -1.46 -1.76", "O9 0.532 1.448 1.894 -1.47 -1.86", "O10 1.911 0.115 -2.391 -1.46 -1.95", "Si11 0.568 0.120 2.753 +3.19 -1.38", "Hf12 -2.659 0.116 -1.784 +2.72 -0.90", "Si13 0.564 0.119 -3.213 +3.19 -1.38", "O14 -2.713 -1.106 2.349 -1.49 -0.53", "O15 -2.722 -1.962 -1.334 -1.49 -0.66", "O16 -1.528 -3.196 0.853 -1.49 -0.75"]}, "primitive_cell_Å": ["3.2906 3.2906 2.9854", "-3.2906 -3.2906 2.9854", "3.2906 -3.2906 -2.9854"], "supercell_matrix": [[3, 1, 1], [-1, 0, 2], [-2, -3, -2]], "nearest_image_Å": 13.7}, "run_times": ["r²SCAN relaxation in VASP, with core levels and a triplet's single point (180 atoms): 2,096 s on 16 vCPUs (AMD EPYC).", "r²SCAN relaxation of the perfect cell in VASP, with core levels (180 atoms): 632 s on 16 vCPUs (AMD EPYC).", "r²SCAN single point in VASP, and its Bader charges in critic2, 2 runs (180 atoms): 389 to 828 s each on 16 vCPUs (AMD EPYC, Intel Xeon).", "r²SCAN single points without a core hole and with each, in VASP, from a semilocal warm-up, 3 runs (180 atoms): 957 to 1,527 s each on 16 vCPUs (AMD EPYC, Intel Xeon).", "HSE06 single point without a core hole, in VASP, from a semilocal warm-up, 2 runs (180 atoms): 2,169 to 2,858 s each on 16 vCPUs (AMD EPYC).", "HSE06 single point with a core hole, in VASP, from a semilocal warm-up, 5 runs (180 atoms): 1,947 to 2,689 s each on 16 vCPUs (AMD EPYC).", "PBEsol single points without a core hole and with each, in VASP, from a semilocal warm-up, 3 runs (180 atoms): 499 to 1,206 s each on 16 vCPUs (AMD EPYC).", "PBEsol single point without a core hole, in VASP, from a semilocal warm-up (180 atoms): 259 s on 16 vCPUs (AMD EPYC)."]}